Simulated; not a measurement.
{"series": "Films of melt-quenched TiN between two crystals of Rh(111)", "what_changes": "the film's thickness", "about": "These values are gathered from the members' own records, and the series may have further members that aren't given here. A pair of members is compared in the methods that have both. The methods disagree on it if two put it in opposite orders, each by more than any stated margin, and it's otherwise too close to tell if one is within that margin. Signs are counted likewise. A percentage is null where the mean size is within the margin. Agreement between methods doesn't show that they're right.", "quantities": [{"quantity": "the specific resistance at 300 K, in fΩ m²", "methods_and_checks": ["Landauer transmission at zero bias between perfect leads, by plane-wave DFT, with every method on one structure. The value is 1/G − (1/G₁ + 1/G₂)/2, where G₁ and G₂ are the ballistic conductances of the two leads alone. Each quenched film is another random sample. In our first ten, a film's three samples spanned a median 19% in resistance, and 5% (but up to 42%) in rigid work. So a difference of that size between members may be chance, however well the methods agree on it. This method missed its lab check. On sharp joins of 27 pairs of elemental metals, the main method differed from the resistances measured in cold, mostly sputtered multilayers by a factor of 1.8 on average, with 16 too high, and several off by over threefold. A magnet counted by a quarter of the sum of its two spins' resistances. Without the 4 pairs that mix most in those samples the mean factor was 1.6. Where two pairs' measurements differ by over 75%, it ordered them rightly 83% of the time. Through a layer of h-BN it was many orders of magnitude under the one measurement, whose transferred sheet may not have been in clean contact. We found no usable measurement for a conducting liner, a residue or a compound's join."], "members": [{"member": "about 5 Å of melt-quenched TiN", "note": "The film is disordered, apart from any layering: in its most ordered slice of 16 heavy atoms, the strongest Bragg peak off the normal has 0.76 of a lattice's amplitude, against 0.61 for random places. Of its 17 N atoms, the lower lead bonds to 2 and the upper to 6. So its formula is only what was put in, and its own metal has less N to itself than in bulk TiN. Other samples, in r²SCAN: 3.45 (0.06 J/m² higher) and 3.43 (0.35 J/m² higher).", "r²SCAN": 3.27, "PBEsol": 2.86, "LAK": 3.54}, {"member": "about 10 Å of melt-quenched TiN", "note": "The film is partly ordered: in its most ordered slice of 16 heavy atoms, the strongest Bragg peak off the normal has 0.87 of a lattice's amplitude, against 0.70 for random places. Of its 34 N atoms, the lower lead bonds to 2 and the upper to 4. Other samples, in r²SCAN: 6.57 (0.06 J/m² higher) and 6.32 (0.16 J/m² higher, and with moments of up to 0.2 μB).", "r²SCAN": 5.29, "PBEsol": 4.74, "LAK": 5.59}, {"member": "about 15 Å of melt-quenched TiN", "note": "The film is partly ordered: in its most ordered slice of 16 heavy atoms, the strongest Bragg peak off the normal has 0.87 of a lattice's amplitude, against 0.71 for random places. Of its 51 N atoms, the lower lead bonds to 1 and the upper to 2. Other samples, in r²SCAN: 8.16 (1.03 J/m² higher) and 5.4 (1.27 J/m² higher).", "r²SCAN": 6.47, "PBEsol": 6.01, "LAK": 6.78}], "agreement": {"margin": 0.02, "all methods": {"on_each_member's_sign": {"agree": 3, "disagree": 0}, "on_each_pair's_order": {"agree": 3, "disagree": 0}}, "PBEsol against r²SCAN": {"on_each_member's_sign": {"agree": 3, "disagree": 0}, "on_each_pair's_order": {"agree": 3, "disagree": 0}, "mean_difference": -0.473, "mean_absolute_difference_as_percent_of_the_mean_size": 9.4, "mean_absolute_difference_in_changes_between_members_as_percent_of_their_mean_size": 4.4}, "LAK against r²SCAN": {"on_each_member's_sign": {"agree": 3, "disagree": 0}, "on_each_pair's_order": {"agree": 3, "disagree": 0}, "mean_difference": 0.293, "mean_absolute_difference_as_percent_of_the_mean_size": 5.9, "mean_absolute_difference_in_changes_between_members_as_percent_of_their_mean_size": 1.3}}}, {"quantity": "the least rigid work of separation that was found, in J/m²", "methods_and_checks": ["Plane-wave DFT, at 0 K, with the other methods as single points. Each quenched film is another random sample. In our first ten, a film's three samples spanned a median 19% in resistance, and 5% (but up to 42%) in rigid work. So a difference of that size between members may be chance, however well the methods agree on it. The stack is parted at the weakest rigid cut that was found, which may run through the film, along one of its faces or just inside a lead. The rigid work of separation leaves each half's atoms as they were. Works of adhesion missed our lab check, on 12 similar pairs, nearly all with Cu. Clean cells at 0 K differed from the measurements, most of which were made hot, by 99% of their size on average (10 too high)."], "members": [{"member": "about 5 Å of melt-quenched TiN", "note": "The film is disordered, apart from any layering: in its most ordered slice of 16 heavy atoms, the strongest Bragg peak off the normal has 0.76 of a lattice's amplitude, against 0.61 for random places. Of its 17 N atoms, the lower lead bonds to 2 and the upper to 6. So its formula is only what was put in, and its own metal has less N to itself than in bulk TiN. The cut parts the whole film cleanly from the upper lead. Other samples, in r²SCAN: 3.56 and 3.70.", "r²SCAN": 3.39, "PBEsol": 3.64, "RPBE": 2.65}, {"member": "about 10 Å of melt-quenched TiN", "note": "The film is partly ordered: in its most ordered slice of 16 heavy atoms, the strongest Bragg peak off the normal has 0.87 of a lattice's amplitude, against 0.70 for random places. Of its 34 N atoms, the lower lead bonds to 2 and the upper to 4. The cut leaves the film whole, and tears 12 Rh from the lower lead (whose planes have 12). Other samples, in r²SCAN: 2.96 and 3.72.", "r²SCAN": 3.6, "PBEsol": 4.01, "RPBE": 2.85}, {"member": "about 15 Å of melt-quenched TiN", "note": "The film is partly ordered: in its most ordered slice of 16 heavy atoms, the strongest Bragg peak off the normal has 0.87 of a lattice's amplitude, against 0.71 for random places. Of its 51 N atoms, the lower lead bonds to 1 and the upper to 2. The cut leaves the film whole, and tears 12 Rh from the lower lead (whose planes have 12). Other samples, in r²SCAN: 3.81 and 3.64.", "r²SCAN": 3.57, "PBEsol": 3.98, "RPBE": 2.83}], "agreement": {"margin": 0.05, "all methods": {"on_each_member's_sign": {"agree": 3, "disagree": 0}, "on_each_pair's_order": {"agree": 2, "disagree": 0, "too_close_to_tell": 1}}, "PBEsol against r²SCAN": {"on_each_member's_sign": {"agree": 3, "disagree": 0}, "on_each_pair's_order": {"agree": 2, "disagree": 0, "too_close_to_tell": 1}, "mean_difference": 0.357, "mean_absolute_difference_as_percent_of_the_mean_size": 10.1, "mean_absolute_difference_in_changes_between_members_as_percent_of_their_mean_size": 76.2}, "RPBE against r²SCAN": {"on_each_member's_sign": {"agree": 3, "disagree": 0}, "on_each_pair's_order": {"agree": 2, "disagree": 0, "too_close_to_tell": 1}, "mean_difference": -0.743, "mean_absolute_difference_as_percent_of_the_mean_size": 21.1, "mean_absolute_difference_in_changes_between_members_as_percent_of_their_mean_size": 4.8}}}]}